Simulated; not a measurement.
{"material": "amorphous Zr₈₃Hf₁₇ oxide", "family": "optical oxide films and glasses", "design": {"base": "Zr", "second": "Hf", "second_percent": 17, "third": null, "third_percent": 0, "fourth": null, "fourth_percent": 0}, "nominal_atomic_percent": {"Hf": 5.67, "O": 66.67, "Zr": 27.67}, "method": "One cell of this glass, which learned potentials quenched from the melt and DFT then relaxed. One cell's values scatter about the glass's. Springs kept the hot anions from pairing. So fast a quench leaves more disorder than a real glass has, and the composition may really crystallise or unmix. VASP then calculated the cells in r²SCAN+rVV10 at one k-point, without spin. A cell counts as relaxed if no force is over 0.15 eV/Å. A learned potential proposes how the ions follow a strain or a field, and directions in which it slides are pinned. That can leave one cell's modulus a fifth too high. The moduli are Voigt's averages, an upper bound. Neighbours are counted within 1.32 times the cation's usual distance to its three nearest anions, and their means are over the cations. The mean bond length averages each kind of bond's median. The formation energy is from the elements' crystals and molecules, whose runs had their own cutoff and k-meshes, with no correction. The electrons' responses are plain r²SCAN's. The spectrum is of independent electrons on a finer mesh, with the empty bands raised by HSE06's shift. Tauc's line is fitted where α is 30,000 to 200,000 per cm, and no gap is given where it ends well below the cells' lowest transitions. The index is at 633 nm, from ε∞ in a finite field, with that spectrum's dispersion.", "check_against_measurements": {"summary": "Against measurements on dense films and bulk glasses of oxides and oxynitrides, this method's mean error, and its root-mean-square error in a change, were: density 1% low and 5% (45 cases); Young's modulus 18% low and 21% (29 cases); index 1% high and 3% (34 cases); dielectric constant κ 3% low and 37% (76 cases); Tauc gap 13% low and 23% (31 cases, and 1 with no value). Over amorphous materials of all sorts, they were 1% high and 2% for 50 bond lengths, and 1% high and 13% for 53 coordination numbers. No formation energy or thermal conductivity was compared.", "properties": {"density": {"bar": "met", "least_change_taken_as_resolved": "12%"}, "Young's modulus": {"bar": "missed, with an error in a change of 21% (23% among films), against a bar of 11% and 64% for predicting no change", "least_change_taken_as_resolved": "26%"}, "refractive index": {"bar": "missed, with an error in a change of 4.1% among films, against a bar of 3.5% and 19% for predicting no change", "least_change_taken_as_resolved": "7%"}, "dielectric constant κ": {"bar": "missed, with an error in a change of 37% (45% among films), against a bar of 15% and 90% for predicting no change", "least_change_taken_as_resolved": "57%"}, "Tauc gap": {"bar": "missed, with an error in a change of 23%, against a bar of 9% and 39% for predicting no change", "least_change_taken_as_resolved": "26%"}, "mean bond length": {"bar": "missed, with an error in a change of 2.7% among films, against a bar of 2% and 22% for predicting no change", "least_change_taken_as_resolved": "4%"}, "mean coordination number": {"bar": "missed, with an error in a change of 13% (15% among films), against a bar of 10% and 69% for predicting no change", "least_change_taken_as_resolved": "17%"}}}, "known_limit": "In the comparison with measurements, five of nine films with much La or Zr had a calculated κ of 1.6 to 1.8 times the measured one, though two of LaLuO₃ had a third too little. So a rise in κ that comes from adding either may not be real.", "atoms_in_the_cell": {"Hf": 5, "O": 66, "Zr": 28}, "density_g_per_cm3": 5.991, "youngs_modulus_gpa": 136.992, "mean_coordination": 6.455, "mean_bond_length_angstrom": 2.124, "formation_energy_ev_per_atom": -3.671, "bulk_modulus_gpa": 109.834, "shear_modulus_gpa": 53.011, "failures": [], "structure_from_the_learned_potential": {"cubic_cell_side_angstrom": 10.745, "positions_angstrom": {"Hf": [[7.874, 5.566, 6.314], [5.651, 8.716, 1.221], [8.204, 10.459, 0.498], [9.415, 4.975, 3.067], [10.111, 10.15, 5.769]], "O": [[9.901, 4.955, 6.658], [8.5, 9.25, 7.216], [7.356, 1.522, 10.386], [7.55, 9.165, 1.873], [8.924, 6.79, 2.353], [2.269, 5.944, 7.123], [0.419, 2.499, 1.186], [3.225, 0.72, 4.0], [3.044, 4.579, 10.704], [3.063, 8.624, 6.884], [3.351, 5.227, 2.506], [6.505, 9.743, 10.294], [5.43, 2.608, 5.209], [1.966, 0.08, 1.337], [2.59, 3.779, 4.91], [0.619, 8.311, 1.96], [5.343, 10.59, 5.728], [8.209, 4.537, 4.655], [10.545, 3.39, 3.904], [1.592, 1.138, 9.16], [9.435, 0.114, 9.556], [7.523, 9.885, 4.609], [9.344, 5.369, 10.676], [1.539, 6.711, 0.301], [4.804, 8.122, 5.215], [0.054, 6.947, 8.977], [2.878, 8.171, 9.503], [0.38, 9.633, 7.458], [8.483, 3.482, 1.974], [2.765, 2.683, 2.606], [6.119, 4.412, 10.286], [0.35, 5.289, 1.991], [6.074, 7.027, 0.077], [1.258, 9.587, 5.068], [6.343, 1.389, 8.056], [5.285, 10.29, 2.77], [9.9, 0.185, 1.532], [4.128, 9.953, 0.501], [10.59, 0.968, 4.412], [3.881, 3.136, 7.891], [4.666, 5.513, 4.9], [5.996, 7.463, 2.91], [7.861, 3.331, 7.097], [7.43, 7.29, 5.412], [0.874, 9.491, 10.087], [4.259, 6.028, 8.821], [2.315, 6.678, 4.713], [7.565, 1.056, 2.074], [10.607, 6.161, 4.447], [5.811, 7.744, 7.681], [9.738, 8.679, 4.437], [6.005, 5.136, 7.109], [9.614, 2.953, 9.193], [8.216, 6.179, 8.263], [9.085, 8.498, 10.62], [9.355, 1.101, 6.783], [5.728, 4.487, 2.16], [5.382, 2.149, 2.79], [8.141, 1.856, 4.397], [2.943, 8.737, 3.343], [2.297, 0.995, 6.383], [0.702, 3.019, 6.317], [3.953, 7.418, 1.355], [4.775, 1.844, 0.391], [3.953, 0.053, 8.459], [1.155, 4.3, 8.845]], "Zr": [[4.721, 5.477, 0.746], [6.631, 2.835, 1.176], [9.902, 4.908, 8.853], [9.821, 8.781, 8.767], [10.256, 6.957, 0.647], [2.033, 2.519, 7.839], [6.344, 0.813, 4.116], [4.076, 7.002, 3.512], [0.541, 0.752, 0.102], [9.38, 2.872, 5.699], [1.707, 1.913, 4.644], [6.339, 6.165, 9.057], [1.774, 4.064, 1.455], [5.675, 3.054, 7.079], [2.264, 6.061, 9.257], [1.147, 5.14, 5.618], [9.451, 1.779, 2.722], [4.175, 6.719, 6.685], [3.828, 0.778, 1.97], [8.399, 1.636, 8.524], [6.596, 9.025, 6.308], [7.912, 8.114, 3.519], [0.879, 7.975, 3.897], [3.403, 9.766, 5.173], [5.319, 0.532, 9.712], [2.284, 9.745, 8.392], [4.372, 3.786, 3.735], [2.311, 8.682, 0.74]]}}, "structure_relaxed_by_dft": {"cubic_cell_side_angstrom": 10.766, "positions_angstrom": {"Hf": [[7.881, 5.564, 6.324], [5.664, 8.733, 1.219], [8.222, 10.476, 0.502], [9.44, 4.975, 3.065], [10.143, 10.171, 5.784]], "O": [[9.919, 4.948, 6.674], [8.525, 9.272, 7.222], [7.372, 1.526, 10.408], [7.566, 9.182, 1.877], [8.936, 6.797, 2.364], [2.273, 5.977, 7.148], [0.452, 2.513, 1.171], [3.227, 0.716, 4.008], [3.067, 4.609, 10.73], [3.084, 8.654, 6.905], [3.367, 5.245, 2.511], [6.517, 9.768, 10.324], [5.429, 2.615, 5.227], [1.975, 0.084, 1.33], [2.582, 3.805, 4.909], [0.622, 8.322, 1.971], [5.356, 10.612, 5.739], [8.252, 4.546, 4.665], [10.555, 3.381, 3.897], [1.56, 1.134, 9.161], [9.448, 0.112, 9.573], [7.531, 9.897, 4.614], [9.383, 5.382, 10.704], [1.539, 6.722, 0.305], [4.816, 8.15, 5.213], [0.048, 6.965, 8.998], [2.882, 8.182, 9.527], [0.384, 9.648, 7.479], [8.501, 3.484, 1.982], [2.78, 2.692, 2.615], [6.13, 4.423, 10.309], [0.357, 5.301, 2.0], [6.081, 7.045, 0.069], [1.262, 9.603, 5.09], [6.355, 1.382, 8.074], [5.298, 10.307, 2.772], [9.915, 0.201, 1.529], [4.135, 9.963, 0.504], [10.612, 0.967, 4.42], [3.877, 3.137, 7.909], [4.683, 5.527, 4.905], [6.006, 7.471, 2.907], [7.866, 3.326, 7.097], [7.458, 7.294, 5.421], [0.874, 9.507, 10.115], [4.266, 6.053, 8.827], [2.333, 6.71, 4.75], [7.572, 1.054, 2.081], [10.642, 6.166, 4.455], [5.833, 7.75, 7.678], [9.761, 8.695, 4.455], [6.01, 5.136, 7.115], [9.628, 2.966, 9.203], [8.223, 6.169, 8.274], [9.114, 8.529, 10.652], [9.391, 1.103, 6.796], [5.743, 4.484, 2.173], [5.391, 2.15, 2.804], [8.156, 1.855, 4.411], [2.939, 8.761, 3.346], [2.296, 1.007, 6.383], [0.706, 3.027, 6.314], [3.961, 7.435, 1.36], [4.789, 1.836, 0.405], [3.933, 0.079, 8.507], [1.163, 4.309, 8.85]], "Zr": [[4.747, 5.495, 0.76], [6.643, 2.827, 1.192], [9.932, 4.925, 8.871], [9.845, 8.802, 8.789], [10.277, 6.981, 0.657], [2.025, 2.516, 7.851], [6.355, 0.817, 4.125], [4.081, 7.027, 3.515], [0.537, 0.757, 0.104], [9.408, 2.878, 5.711], [1.708, 1.933, 4.636], [6.338, 6.166, 9.071], [1.791, 4.088, 1.461], [5.674, 3.054, 7.103], [2.276, 6.08, 9.275], [1.149, 5.163, 5.652], [9.459, 1.776, 2.74], [4.176, 6.746, 6.677], [3.833, 0.77, 1.981], [8.418, 1.641, 8.535], [6.615, 9.044, 6.32], [7.924, 8.126, 3.528], [0.881, 7.991, 3.912], [3.408, 9.793, 5.18], [5.332, 0.537, 9.735], [2.285, 9.759, 8.414], [4.388, 3.796, 3.75], [2.313, 8.7, 0.747]]}}, "run_times": ["melt and quench on the learned potential PET-MAD-S 1.6 (with VASP's single points, to correct its pressure), 6 runs (99 to 102 atoms): 4,863 to 7,827 s each on 4 vCPUs (AMD EPYC).", "r²SCAN+rVV10 relaxation in VASP, 6 runs (99 to 102 atoms): 268 to 1,756 s each on 16 vCPUs (AMD EPYC, Intel Xeon).", "r²SCAN response to a field in VASP, 4 runs (99 to 102 atoms): 1,008 to 2,651 s each on 16 vCPUs (AMD EPYC, Intel Xeon).", "r²SCAN+rVV10 force constants in VASP, 4 runs (99 to 102 atoms): 640 to 883 s each on 16 vCPUs (AMD EPYC).", "r²SCAN+rVV10 elastic constants in VASP, 6 runs (99 to 102 atoms): 757 to 1,436 s each on 16 vCPUs (AMD EPYC, Intel Xeon).", "HSE06 levels in VASP, 4 runs (99 to 102 atoms): 168 to 373 s each on 16 vCPUs (AMD EPYC, Intel Xeon).", "r²SCAN optical spectrum in VASP, 4 runs (99 to 102 atoms): 708 to 1,038 s each on 16 vCPUs (AMD EPYC)."]}